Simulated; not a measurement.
{"formula": "Y2NiPd", "space_group": "Pmc2_1", "property": "plasma frequency and Fermi velocity", "method": {"name": "r²SCAN", "program": "The DFT code and BoltzTraP2 26.3.1", "known_error": "In our tests on 28 metals, its plasma frequencies missed the measured ones by 13% in the median and were mostly too high, most of all in the magnets Fe and FeSn, at 1.7 and 2.6 times the measured."}, "notes": ["BoltzTraP2 interpolated the bands from 210 irreducible k-points. The sums over the Fermi surface are at 300 K, without spin–orbit coupling. The plasma frequency is Drude's, unscreened. All electrons are taken to have one mean free path λ, which isn't calculated. Correlations that make electrons heavier are left out."], "caution": "The crystal's structure or ground state is in some doubt; see the notes after the results.", "values": {"plasma_frequency_eV": 3.61, "rms_fermi_velocity_1e5_m_per_s": 3.81, "resistivity_times_mean_free_path_1e-16_ohm_m2": 15.2, "lowest_plasma_frequency_eV": 2.89, "highest_plasma_frequency_eV": 4.05, "resistivity_times_mean_free_path_along_best_axis_1e-16_ohm_m2": 12.7, "resistivity_times_mean_free_path_along_worst_axis_1e-16_ohm_m2": 22.4}, "structure": {"cell": {"a": 4.379, "b": 5.488, "c": 7.056}, "sites": [["Y", "2a", 0, 0.1191, 0], ["Y", "2b", 0.5, 0.3913, 0.364], ["Ni", "2a", 0, 0.3892, 0.6407], ["Pd", "2b", 0.5, 0.1124, 0.7174]], "relaxed_in": "r²SCAN", "starting_structure": "a calculated one from the Open Quantum Materials Database"}, "ground_state": {"method": "r²SCAN", "program": "dft", "energy_above_hull_meV_per_atom": 18, "magnetic_order": "none"}, "notes_on_the_results": {"notes": ["The plasma frequency is 4.05 eV along a, 3.80 along c and 2.89 along b, with a root mean square of 3.61. On their own k-mesh, these sums have 0.73 states per eV and atom at the Fermi level.", "The resistivity times λ is 12.7 × 10⁻¹⁶ Ω m² along a, 13.6 along c and 22.4 along b, with a harmonic mean of 15.2.", "The remaining notes are on the crystal's structure and ground state.", "Another structure of this formula, one from OQMD in space group P2_1/m, lies 7 meV per atom below the crystal."]}, "run_times": {"this_property": ["r²SCAN single point with band energies (8 atoms, 280 k-points, bands at 96 k-points): 35 s on 4 vCPUs (AMD EPYC).", "r²SCAN single point with band energies, 2 runs (8 atoms, 280 k-points): 9 s (bands at 210 k-points) and 25 s (bands at 320 k-points) on 16 vCPUs (AMD EPYC).", "BoltzTraP2, band interpolation and Boltzmann transport, 2 runs (8 atoms, 5 bands): 3 s (210 irreducible k-points) and 4 s (96 irreducible k-points) on 4 vCPUs (AMD EPYC).", "Together these used 12 vCPU-minutes."]}}